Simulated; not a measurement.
{"material": "amorphous W₆₀Zr₄₀", "nominal_atomic_percent": {"W": 60.0, "Zr": 40.0}, "how_its_cells_were_made": "The learned potential PET-MAD-S 1.6 cooled 6 melts of about 100 atoms (starting temperature 2700 to 2900 K) at 22 to 23 K/ps, with its pressure corrected to DFT's, to 45% of their starting temperature, and then to 300 K in a few ps. VASP, in r²SCAN at one k-point, without spin, then relaxed each glass's atoms and volume at 0 K. So fast a quench leaves more disorder than a real glass has, and the composition may really crystallise or unmix.", "cells": 6, "density": {"method": "The volume that VASP's r²SCAN gave after the learned potential's quench.", "known_error": "Against 31 measured amorphous metals it was 3% high on average, and its root-mean-square error in a change was 9%.", "g_per_cm3": 12.8}, "resistivity": {"method": "Calculated by the Kubo–Greenwood formula, in r²SCAN without spin, by our plane-wave PAW DFT code, at 500 eV on a shifted 3×3×3 mesh. The formula's delta function is broadened to a half-width of 0.1 eV at 1/e of its height. The cells' conductivities are averaged over the axes and then over the cells. The structure is VASP's relaxed one, with no thermal motion, so the temperature enters only by the Fermi function. Spin–orbit coupling, localisation beyond the cell, and a real sample's impurities, voids and surfaces are left out.", "known_error": "It narrowly missed our bar on 93 measured amorphous metals with under 40% of Mn, Fe and Co. It was about 10% low on average, and the root-mean-square error of the logarithm was 26% (32% among films), against 53% for one constant. By a split made afterwards, the 71 that are based on transition metals give 21% against 28%, with 83% of clearly different pairs in the right order, where our bar is 85%. All ten that measure over 300 µΩ cm came out at 0.4 to 0.7 of that. Only one of the 93 held nitrogen, and none was a boride or phosphide of an early transition metal.", "numerical_tests": "In tests on other cells, a 4×4×4 mesh moved seven resistivities by −2 to +7%. In PBEsol, 200 atoms moved three glasses' by about 1%, and raised a better conductor's by 19%. Our own sum on VASP's matrix elements agreed within 3% in three cells, in r²SCAN and PBEsol.", "cautions": ["Some of these results are doubtful; see the notes after them."], "at_300_k_microohm_cm": 152.0, "its_standard_error_over_the_cells": 2.0, "by_cell_microohm_cm": {"1": 151.0, "2": 151.0, "3": 160.0, "4": 150.0, "5": 158.0, "6": 145.0}, "at_other_broadenings_microohm_cm": {"0.05 eV": 156.0, "0.2 eV": 148.0, "0.4 eV": 143.0}, "notes_on_the_results": {"cautions": ["In cells 1, 2 and 3, the program found no broadening at which the conductivity is level at 300 K.", "Among the checked alloys that were calculated at 100 to 200 µΩ cm, one constant did as well as this method (22%), so a small difference from another such alloy may not be real."]}}, "thermal_conductivity": {"method": "The electrons' part is from the same Kubo–Greenwood sums, in r²SCAN without spin, by our plane-wave PAW DFT code. The vibrations' part is by the harmonic theory of Allen and Feldman, in r²SCAN without spin, by our plane-wave PAW DFT code. That relaxed the atoms of cells 1 and 2 again, and found the force constants by perturbation theory, at 500 eV and Γ with the levels smeared by 0.2 eV. They were interpolated to 4×4×4 wavevectors, and the theory's delta function was given a standard deviation of 0.44 to 0.46 meV. The structure is frozen at every temperature. Anharmonicity and the long free paths of sound waves are left out.", "known_error": "It failed our check on 17 totals from laboratories, with a root-mean-square error of the logarithm of 44%, against 42% for a guess from one resistivity for all. Without one paper's three Fe–Sn films, whose values are indirect, those are 27 and 39%. By a split made afterwards, the seven non-magnetic ones, all bulk glasses of Zr or Pd, give 9 and 15%, but are too few to judge by. The electrons' part has the resistivity's error. In five non-magnetic glasses the vibrations' part was 0.4 to 0.8 of what the measured total leaves after the Wiedemann–Franz law. Only room temperature was compared.", "total_at_300_k_w_per_m_k": 5.39, "electrons_part_at_300_k_w_per_m_k": 4.87, "their_lorenz_number_v2_per_k2": 2.47e-08, "vibrations_part_at_300_k_w_per_m_k": 0.52, "total_by_temperature_w_per_m_k": {"100 K": 2.03, "150 K": 2.89, "200 K": 3.72, "250 K": 4.55, "300 K": 5.39, "400 K": 7.08, "500 K": 8.79, "600 K": 10.5}}, "thermopower": {"method": "The same Kubo–Greenwood sums, in r²SCAN without spin, by our plane-wave PAW DFT code.", "known_error": "It isn't converged in the mesh or the broadening, and halving or doubling that flipped its sign in about a third of 270 alloys. In three papers' nine glasses, eight of them based on Ca or Ga, its sign was right, and its root-mean-square error was 4 µV/K, against 6 for guessing zero. It didn't follow their changes with composition.", "at_300_k_microvolt_per_k": 3.7, "its_standard_error_over_the_cells": 1.0, "at_other_broadenings_microvolt_per_k": {"0.05 eV": 6.4, "0.2 eV": 2.3}}, "density_of_states": {"method": "Our sums over the same levels, in r²SCAN without spin, by our plane-wave PAW DFT code, each broadened by exp(−x²/s²) with s = 0.15 eV, and counting both spins.", "known_error": "It wasn't checked against measurements. A measured Sommerfeld coefficient is larger than the bare one, by the electrons' coupling to vibrations and spins.", "at_the_fermi_level_per_ev_and_atom": 0.82, "bare_sommerfeld_coefficient_mj_per_k2_and_mole_of_atoms": 1.9, "by_depth_below_the_fermi_level_per_ev_and_atom": {"0.5 eV": 1.0, "1 eV": 1.15, "1.5 eV": 1.27, "2 eV": 1.3, "2.5 eV": 1.18, "3 eV": 0.87, "3.5 eV": 0.81, "4 eV": 0.78, "4.5 eV": 0.64, "5 eV": 0.39, "5.5 eV": 0.22, "6 eV": 0.14, "6.5 eV": 0.1, "7 eV": 0.08, "7.5 eV": 0.06, "8 eV": 0.04}}, "thermodynamics": {"method": "Our harmonic sums over the modes of cells 1 and 2, in r²SCAN without spin, by our plane-wave PAW DFT code, at constant volume and with no part for electrons or spins.", "known_error": "They weren't checked against measurements. They leave out anharmonicity, expansion, the glass transition and the configurational entropy.", "heat_capacity_j_per_g_k": {"100 K": 0.123, "150 K": 0.146, "200 K": 0.155, "250 K": 0.16, "300 K": 0.163, "400 K": 0.166, "500 K": 0.167, "600 K": 0.168}, "vibrational_entropy_at_300_k_j_per_k_and_mole_of_atoms": 38.5, "zero_point_energy_mev_per_atom": 25.3}, "run_times": ["r²SCAN ground state and Kubo–Greenwood sums in our DFT code, 6 runs (100 atoms): 346 to 417 s each on 16 vCPUs (AMD EPYC).", "r²SCAN relaxation, perturbation theory and Allen–Feldman sums in our DFT code, 2 runs (100 atoms): 3,300 to 3,697 s each on 16 vCPUs (AMD EPYC)."]}